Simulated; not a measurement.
{"formula": "BaIr3Sn2", "space_group": "P6/mmm", "property": "plasma frequency and Fermi velocity", "method": {"name": "r²SCAN", "program": "The DFT code and BoltzTraP2 26.3.1", "known_error": "In our tests on 28 metals, its plasma frequencies missed the measured ones by 13% in the median and were mostly too high, most of all in the magnets Fe and FeSn, at 1.7 and 2.6 times the measured."}, "notes": ["BoltzTraP2 interpolated the bands from 360 irreducible k-points. The sums over the Fermi surface are at 300 K, without spin–orbit coupling. The plasma frequency is Drude's, unscreened. All electrons are taken to have one mean free path λ, which isn't calculated. Correlations that make electrons heavier are left out."], "values": {"plasma_frequency_eV": 4.5, "rms_fermi_velocity_1e5_m_per_s": 7.33, "resistivity_times_mean_free_path_1e-16_ohm_m2": 19.7, "lowest_plasma_frequency_eV": 2.62, "highest_plasma_frequency_eV": 6.86, "resistivity_times_mean_free_path_along_best_axis_1e-16_ohm_m2": 9.77, "resistivity_times_mean_free_path_along_worst_axis_1e-16_ohm_m2": 40.3}, "structure": {"cell": {"a": 5.978, "c": 4.075}, "sites": [["Ba", "1a", 0, 0, 0], ["Ir", "3g", 0.5, 0, 0.5], ["Sn", "2c", "1/3", "2/3", 0]], "relaxed_in": "r²SCAN", "starting_structure": "a calculated one from the Alexandria database"}, "ground_state": {"method": "r²SCAN", "program": "dft", "energy_above_hull_meV_per_atom": 89, "magnetic_order": "none"}, "notes_on_the_results": {"notes": ["The plasma frequency is 2.62 eV in the ab plane and 6.86 along c, with a root mean square of 4.50. On their own k-mesh, these sums have 0.30 states per eV and atom at the Fermi level.", "The resistivity times λ is 40.3 × 10⁻¹⁶ Ω m² in the ab plane and 9.77 along c, with a harmonic mean of 19.7."]}, "run_times": {"this_property": ["r²SCAN single point with band energies, 2 runs (6 atoms, 490 k-points): 21 s (bands at 144 k-points) and 22 s (bands at 70 k-points) on 4 vCPUs (Intel Xeon).", "r²SCAN single point with band energies, 3 runs (6 atoms, 490 k-points): from 6 s (bands at 360 k-points) to 15 s (bands at 320 k-points) on 16 vCPUs, summing to 30 s.", "BoltzTraP2, band interpolation and Boltzmann transport, 3 runs (6 atoms, 5 bands): from 9 s (70 irreducible k-points) to 12 s (360 irreducible k-points) on 4 vCPUs (AMD EPYC), summing to 31 s.", "Together these used 13 vCPU-minutes."]}}